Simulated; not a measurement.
{"formula": "NiTcF6", "space_group": "R-3", "property": "refractive index and optical absorption", "method": {"name": "r²SCAN+U by independent particles, moved to HSE06's gap, without excitons, local fields, phonons or spin–orbit coupling", "program": "dft", "known_error": "We have no test on magnets, and in our tests on 54 other crystals with direct gaps over 1.2 eV, it missed the refractive index measured below the gap by 3% on average."}, "notes": ["In a magnet one shift for all transitions is crude, and those within an ion's own shell, which colour many such crystals, are missing.", "The onsets share the error of HSE06's gap. In our tests on 44 magnetic insulators of 3d metals, HSE06 missed the measured gap, mostly an edge of absorption, by 0.7 eV on average, and was usually too wide.", "Coordinates of k are in the reciprocal axes of the conventional cell.", "The remaining notes are on the crystal's structure and ground state.", "r²SCAN+U can choose the wrong magnetic order, or give one to a crystal that really has none."], "caution": "The crystal's structure or ground state is in some doubt; see the notes after the results.", "values": {"refractive_index_at_long_wavelengths": 1.64, "electronic_permittivity": 2.69, "refractive_index_at_589_nm": 1.66, "refractive_index_at_589_nm_by_polarisation": {"across c": 1.66, "along c": 1.67}, "birefringence_at_long_wavelengths": 0.013, "birefringence_at_589_nm": 0.015, "abbe_number": 43, "onset_of_direct_absorption_at_1_per_μm_eV": 5.11, "onset_above_band_gap_eV": 0.89, "onset_of_direct_absorption_at_10_per_μm_eV": 5.99, "direct_absorption_at_589_nm_per_μm": 0, "efficiency_of_an_ideal_solar_cell_0.5_μm_thick_by_direct_absorption_percent": 0.0}, "structure": {"cell": {"a": 5.055, "c": 13.726}, "sites": [["Ni", "3a", 0, 0, 0], ["Tc", "3b", 0, 0, 0.5], ["F", "18f", 0.0054, 0.3708, 0.2488]], "relaxed_in": "r²SCAN+U (U = 2.4 eV on Ni)", "starting_structure": "a calculated one from the Open Quantum Materials Database"}, "ground_state": {"method": "r²SCAN+U", "program": "dft", "energy_above_hull_meV_per_atom": 0, "magnetic_order": "ferrimagnetic"}, "notes_on_the_results": {"notes": ["Every transition is moved up by 1.58 eV, which makes the least direct gap 4.89 eV, as in HSE06. The band gap in HSE06 is 4.23 eV, and without a phonon or the flip of a spin nothing is absorbed between the two.", "The transition across r²SCAN+U's least direct gap, at the zone-boundary point k = (0, 0.5, 1), is forbidden or nearly so: its Kane energy 2|p|²/m is under 0.01 eV. The first transition at that point whose mean Kane energy is 1 eV or more lies 2.70 eV higher.", "Up to 12 eV, the mean ε₂, smoothed by 0.1 eV, has 5 peaks, of which the lowest in energy and the most prominent are 1.7 at 6.2 eV, 3.1 at 7.6 eV, 2.6 at 8.6 eV and 4.5 at 10.0 eV.", "The remaining notes are on the crystal's structure and ground state.", "The crystal has moments on Tc, which has no U, and in our tests on such compounds the gap in r²SCAN+U was typically a third of HSE06's."]}, "run_times": {"this_property": ["HSE06 single point (8 atoms, 4×4×4 k-mesh, spin-polarised): 13 s on 16 vCPUs (Intel Xeon).", "r²SCAN+U single point with independent-particle optics (8 atoms, 432 k-points, 72 bands, k·p interpolation between the k-points, spin-polarised): 2.0 min on 4 vCPUs (Intel Xeon).", "r²SCAN+U single point with independent-particle optics (8 atoms, 432 k-points, 1 k-point for the optics, 23 empty bands, spin-polarised): 1.7 min on 4 vCPUs (Intel Xeon).", "Together these used 18 vCPU-minutes."]}}